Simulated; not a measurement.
{"property": "capture of carriers at a defect's level", "host": "4H-SiC", "formula": "SiC", "space_group": "P6_3mc", "defect": "Cl on a site of C next to an interstitial F", "symbol": "Cl_C–F_i", "level": "(0/-1)", "lies_on": "the hexagonal site of C", "series": ["Capture at the levels of Cl_C–F_i in 4H-SiC", "Capture at the (0/-1) level of Cl_C in 4H-SiC, alone and with a neighbouring defect", "Capture at the (0/-1) level of F_i in 4H-SiC, alone and with a neighbouring defect"], "method": "Every value is calculated by DFT, and not measured, in our plane-wave PAW DFT code. Each is under its method's name: the screened hybrid HSE06; DD-r²SCAN, which is r²SCAN with a share of 1/ε∞ = 0.151 of unscreened exact exchange; the middle-range hybrid HISS; or plain r²SCAN, whose gap is too narrow. The cell has 160 sites, on r²SCAN's lattice, with a shifted 2×2×2 k-mesh and smooth cutoffs centred on 510 eV (HSE06 and HISS) and 570 eV (DD-r²SCAN and r²SCAN). Each charge's start came from a search of many sites, shapes and spins in r²SCAN and HSE06, on an earlier build. HSE06 relaxed those starts. To find two states that a downhill path joins, one charge's structure is then given the other charge and relaxed. Each method relaxed both states at those spins, and followed each along the line through the minima, with closed shells kept unpolarised. Lower electronic states were searched for at both minima's structures, and not at the other points. The points take a looser SCF tolerance than the default, which moved a test's energy by under 0.2 meV. Where the carrier leaves its orbital on the defect, the difference of the two curves is extended as a straight line. Levels have Kumagai and Oba's correction (Phys. Rev. B 89, 195205), and count from that method's own band edges. The ions beyond the cell are added, as a second vibration that a point charge displaces, to the relaxation energies, Huang–Rhys factors, light, barriers and cross-sections. Cross-sections follow Alkauskas, Yan and Van de Walle (Phys. Rev. B 90, 075202), on each method's anharmonic curves. All take HSE06's electron–phonon coupling with the bands within 26 meV of the edge, uncorrected for the cell's charge, and a point charge's Sommerfeld factor at HSE06's harmonic mean mass. That analysis is by our own code. There is no spin–orbit coupling, dispersion term, vibrational entropy or narrowing of the gap by vibrations.", "lab_check": {"result": "This kind missed most of the marks that were set before it was compared with measurements. Only its levels passed. The figures are HSE06's, mostly for Si, Ge and GaN, and no gate oxide or silicon nitride was checked.", "levels": "Passed in HSE06 and DD-r²SCAN, and missed in the other two. 55 of 57 were found, and missed by 0.13 eV on average (10% of the gap), and by up to 0.67. DD-r²SCAN's missed by 0.13, HISS's by 0.18 and r²SCAN's by 0.28. Differences within a host missed by 0.14 eV, which is 90% of their mean size, though those over 0.2 eV had the right sign in 93% of pairs. The only three in oxides (Ga₂O₃ and ZnO) were all about 0.4 eV too shallow (34 to 71% of their depth). HSE06's gaps of GaN and AlN are 8% too narrow, and the other hybrids' 5 to 16% too wide. Oxides' gaps may be further off.", "relaxation_energies": "Missed. 20 were too large by 0.17 eV on average (53% of the measured mean), as an offset and not a factor, and the other hybrids' were larger still. In GaN about 0.07 eV of that comes from how the measured ones are defined. Changes within a host were good to 28%, and those over 0.1 eV had the right sign in 96% of pairs. Ten phonon energies were 37% too low, largely as they leave out the ions beyond the cell.", "light": "Missed. All 16 energies were too low, by 0.45 eV on average (17%; DD-r²SCAN's missed by 12% and HISS's by 11%) and by up to 1.3 in ZnO, though changes over 0.2 eV within a host all had the right sign. Ten widths in GaN were within 11% on average, but their order was unreliable.", "cross_sections": "Missed badly. 30 of 44 got a value. The 16 that release under three times their relaxation energy were off by a median factor of 10, and by up to 10⁵. The other 14 were off by a median factor of about 6,000, and by up to 10¹⁰ or more, nearly all too low, as were all 7 at attractive centres.", "barriers": "Missed. The cross-sections' own had a value for only 11, which missed by 0.02 eV on average, or as much as their size. Of the 16 classical barriers on the curves, 8 were under 0.1 eV, and the rest were 0.12 to 2.3 eV. So a high barrier or a small cross-section here doesn't show that the real capture is slow."}, "known_error": "A random sample, of 69 levels of 25 defects, was repeated in HSE06 in a cell about twice as large, at one k-point. In gaps over 2 eV the levels moved by 0.3% of the gap on average, the relaxation energies by 1.5% of their mean and the barriers by 5% of theirs. In narrower gaps those were 1.3%, 7% and 27%, the last mostly in a few cases. Cross-sections typically moved under twofold, but at worst by over 10⁵ (in Ge). By the later, fuller set of those repeats, about one in nine distances between the minima, and one in seven Huang–Rhys factors, moved by 10% or more. Searching 26 crossings in all coordinates changed their barriers by about 20% of their mean, and lowered 5 by over 0.1 eV. In a small cell, VASP's HSE06 repeated 172 sums of the two relaxation energies to 0.3% of their mean in the wider gaps, and to 0.5% in the narrower. In one more it ended in another electronic state, and was 55% higher. A barrier that rests on an extended curve is rough. Searching 61 defects again, with three times the random moves, found a lower state at 7 of their 183 stable charges (4%).", "definitions": "Q is the mass-weighted distance along the straight line from the higher charge's minimum (x = 0) to the lower's (x = 1). A charge's relaxation energy is its energy at the other's structure above its own minimum. Its phonon energy is from the cell's curvature along Q about that minimum, and its Huang–Rhys factor counts the phonons in its relaxation. A barrier on the curves is the least classical energy at which the two states meet, with the carrier at its band's edge. Tunnelling or a crossing off the line can make a real activation energy far lower, and a repulsive centre's field adds to it. Marcus's is (released − λ)²/4λ, for the mean relaxation energy λ, where the two are within twofold. A capture is inverted if it releases more than the final charge's relaxation energy. Light's energies are vertical ones, between the level and that band's edge. They're given where they lie in the gap and both charges keep the carrier on the defect, and don't show that it glows. A width is at half height, for a Gaussian. It takes one vibration along the line for all those in the cell, and so is narrower than they would give wherever soft and stiff ones both take part. A cross-section is for direct capture by many phonons alone, into one final structure, and is the coefficient over √(3kT/m), with the density-of-states mass. It leaves out capture through excited or hydrogen-like states, other vibrations, Auger capture and light, so a real one can be far larger. The carrier is taken to be in its band, though many oxides trap holes by themselves. A host's atom between the sites, with an empty site beside it, has sometimes just swung aside by about 1 Å, with its bonds whole. A small v is a vacancy.", "notes_with_values_in_HSE06_unless_they_name_another_method": ["Some of these results are doubtful; see the notes after them."], "band_gap_eV": {"HSE06": 3.14, "DD-r²SCAN": 3.5, "HISS": 3.68, "r²SCAN": 2.61}, "level_above_valence_band_eV": {"HSE06": 2.93, "DD-r²SCAN": 3.0, "HISS": 3.28, "r²SCAN": 2.45}, "distance_between_the_minima_u½Å": {"HSE06": 1.57, "DD-r²SCAN": 1.62, "HISS": 1.7, "r²SCAN": 1.51}, "longest_move_of_an_atom_Å": {"HSE06": 0.25, "DD-r²SCAN": 0.26, "HISS": 0.27, "r²SCAN": 0.24}, "part_of_each_relaxation_energy_from_ions_beyond_the_cell_eV": 0.09, "states": [{"charge": 0, "net_spin_μB": 0, "structure_in_HSE06": "One Cl lies 0.33 Å from a 4-fold site of C, with 3 Si at 2.06 to 2.48 Å and 1 F at 2.18 Å. One F lies between the sites, with 3 Si at 1.74 to 2.12 Å and 1 Cl at 2.18 Å. Those two atoms are 2.18 Å apart. Of the host's other atoms, these have drawn together: Si–Si from 3.08 to 2.47 Å, Si–Si from 3.08 to 2.53 Å and Si–Si from 3.08 to 2.49 Å.", "relaxation_energy_eV": {"HSE06": 0.55, "DD-r²SCAN": 0.63, "HISS": 0.7, "r²SCAN": 0.48}, "phonon_energy_meV": {"HSE06": 44, "DD-r²SCAN": 47, "HISS": 47, "r²SCAN": 44}, "Huang_Rhys_factor": {"HSE06": 11.0, "DD-r²SCAN": 12.0, "HISS": 14.0, "r²SCAN": 9.7}}, {"charge": -1, "net_spin_μB": 1, "structure_in_HSE06": "One Cl lies on a 4-fold site of C, with 3 Si at 2.03 to 2.54 Å and 1 F at 2.19 Å. One F lies between the sites, with 3 Si at 1.76 to 2.06 Å and 1 Cl at 2.19 Å. Those two atoms are 2.19 Å apart. Of the host's other atoms, these have drawn together: Si–Si from 3.08 to 2.46 Å, Si–Si from 3.08 to 2.53 Å and Si–Si from 3.08 to 2.48 Å.", "relaxation_energy_eV": {"HSE06": 0.42, "DD-r²SCAN": 0.54, "HISS": 0.56, "r²SCAN": 0.41}, "phonon_energy_meV": {"HSE06": 41, "DD-r²SCAN": 44, "HISS": 44, "r²SCAN": 42}, "Huang_Rhys_factor": {"HSE06": 8.6, "DD-r²SCAN": 11.0, "HISS": 11.0, "r²SCAN": 8.4}}], "electron_capture": {"reaction": "Cl_C–F_i(0) + e⁻ → Cl_C–F_i(-1)", "centre": "neutral", "energy_released_eV": {"HSE06": 0.21, "DD-r²SCAN": 0.51, "HISS": 0.4, "r²SCAN": 0.16}, "barrier_rests_on_an_extended_curve_in": "DD-r²SCAN", "barrier_on_the_curves_eV": {"HSE06": 0.05, "DD-r²SCAN": 0.0, "HISS": 0.02, "r²SCAN": 0.06}, "Marcus's_barrier_eV": {"HSE06": 0.04, "DD-r²SCAN": 0.0, "HISS": 0.02, "r²SCAN": 0.05}, "absorbed_light_that_frees_the_carrier_eV": {"HSE06": 0.76, "DD-r²SCAN": 1.13, "HISS": 1.1, "r²SCAN": 0.64}, "direct_multiphonon_cross_section_at_300_K_cm²": {"HSE06": 3.6e-16, "DD-r²SCAN": 1.3e-15, "HISS": 1.1e-15, "r²SCAN": 1.6e-16}, "its_range_among_the_hybrids_in_decades": 0.6, "in_HSE06": {"coupling_eV_per_u½Å": 0.018, "coupling_taken_at": "Cl_C–F_i(-1)", "Sommerfeld_factor_at_300_K": 1.0, "coefficient_at_300_K_cm³_per_s": 7.2e-09, "cross_section_cm²": {"150 K": 4.5e-16, "450 K": 3.4e-16}, "its_activation_energy_near_300_K_eV": -0.01}}, "hole_capture": {"reaction": "Cl_C–F_i(-1) + h⁺ → Cl_C–F_i(0)", "centre": "attractive", "energy_released_eV": {"HSE06": 2.93, "DD-r²SCAN": 3.0, "HISS": 3.28, "r²SCAN": 2.45}, "barrier_rests_on_an_extended_curve_in": "HSE06, DD-r²SCAN and r²SCAN", "barrier_on_the_curves_eV": {"HSE06": "over 2.5", "DD-r²SCAN": "over 0.6", "HISS": "not found, as the level stops moving", "r²SCAN": "over 2.5"}, "Marcus's_barrier_eV": {"HSE06": "over 2.5", "DD-r²SCAN": 2.5, "HISS": "over 2.5", "r²SCAN": 2.24}, "emitted_light_eV": {"HSE06": 2.38, "DD-r²SCAN": 2.37, "HISS": 2.58, "r²SCAN": 1.97}, "its_width_at_0_K_eV": {"HSE06": 0.37, "DD-r²SCAN": 0.38, "HISS": 0.41, "r²SCAN": 0.34}, "doubts_on_the_cross_section": "In HSE06 the capture releases over three times its relaxation energy, where one vibration gives far too little, and other routes usually take over. An attractive centre often captures much faster through its hydrogen-like states.", "direct_multiphonon_cross_section_at_300_K_cm²": {"HSE06": "under 1e-24", "r²SCAN": "under 1e-24"}, "in_HSE06": {"coupling_eV_per_u½Å": 0.0079, "coupling_taken_at": "Cl_C–F_i(0)", "Sommerfeld_factor_at_300_K": 13.0}}, "agreement_between_methods": {"the_level_lies": {"in the gap's upper half": "HSE06, DD-r²SCAN, HISS and r²SCAN"}, "the_lower_barrier_on_the_curves_is": {"the electron's": "HSE06 and r²SCAN"}, "the_electron's_capture_is": {"not inverted": "HSE06, DD-r²SCAN, HISS and r²SCAN"}, "the_hole's_capture_is": {"inverted": "HSE06, DD-r²SCAN, HISS and r²SCAN"}, "range_of_λ_among_the_hybrids_as_percent_of_its_mean": 26}, "atoms_in_HSE06": {"orbital_that_takes_the_carrier": "By Löwdin's projections at x = 0.5 and one k-point, which can make like atoms differ, it has 30% on Si5 (mostly p), and 20% on the half of the atoms that is furthest from the defect.", "bonds_and_near_distances_that_change_most_Å_from_0_to_-1": ["Si5–Cl1 2.267 → 2.539", "Si5–Si8 2.849 → 2.632", "Si5–Si9 2.844 → 2.628", "Si5–Si7 2.853 → 2.641", "Cl1–Si1 2.480 → 2.355", "Si4–F1 2.117 → 2.062"], "columns": "atom | place at x = 0, in Å from the defect's middle | move to x = 1, in Å | moments at x = 0 and 1, in μB | Bader charges likewise", "nearest_atoms": ["F1 | 0.75 -0.41 -0.68 | 0.04 -0.04 0.00 | 0.00 0.00 | -0.95 -0.95", "Cl1 | -0.75 0.41 0.68 | 0.00 0.01 -0.06 | 0.00 0.02 | -0.88 -0.86", "Si1 | -0.43 0.26 -1.77 | -0.02 0.01 0.06 | 0.00 0.00 | 2.89 2.90", "Si2 | -2.46 1.39 1.25 | 0.03 0.00 -0.03 | 0.00 0.01 | 2.88 2.89", "Si3 | 2.54 0.32 -1.45 | -0.01 0.00 0.01 | 0.00 0.00 | 2.87 2.88", "Si4 | 0.99 -2.36 -1.46 | 0.01 0.01 0.01 | 0.00 0.01 | 2.86 2.87", "Si5 | -0.55 -1.79 1.20 | 0.01 -0.24 0.07 | 0.00 0.26 | 2.82 2.41", "C1 | 1.05 1.29 -2.21 | -0.01 0.00 0.02 | 0.00 0.00 | -2.84 -2.84", "C2 | -0.59 -1.55 -2.20 | -0.01 0.01 0.01 | 0.00 0.00 | -2.85 -2.84", "C3 | 2.67 0.29 0.45 | 0.01 0.00 0.00 | 0.00 0.00 | -2.87 -2.87", "C4 | 1.01 -2.42 0.47 | 0.05 -0.02 -0.02 | 0.00 0.04 | -2.81 -2.86", "Si6 | 1.61 1.53 1.33 | 0.00 0.01 0.00 | 0.00 0.02 | 2.01 1.96", "Si7 | 1.00 -4.18 1.09 | -0.01 0.00 0.01 | 0.00 0.06 | 2.88 2.86", "Si8 | -0.55 -3.28 3.63 | 0.00 0.01 -0.03 | 0.00 0.07 | 2.85 2.83", "Si9 | -2.10 -4.17 1.07 | 0.02 0.02 0.01 | 0.00 0.07 | 2.86 2.83"]}, "curves_in_HSE06": {"columns": "x | Q in u½Å | the cell's energy in eV above its own minimum, of Cl_C–F_i(0) | of Cl_C–F_i(-1). Brackets mark a point that the curve leaves out, as one charge's electrons are changing their state there or before it, and a dash one that wasn't obtained.", "points": ["-1.71 | -2.69 | 2.656 | –", "-1.34 | -2.10 | 1.446 | (1.783)", "-0.94 | -1.48 | 0.640 | (1.011)", "-0.51 | -0.80 | 0.170 | 0.562", "0.00 | 0.00 | 0.000 | 0.326", "0.25 | 0.39 | 0.034 | 0.216", "0.50 | 0.78 | 0.130 | 0.108", "0.75 | 1.18 | 0.276 | 0.029", "1.00 | 1.57 | 0.463 | 0.000", "1.56 | 2.45 | 1.009 | 0.175", "2.02 | 3.17 | 1.624 | 0.580", "2.73 | 4.29 | (3.095) | 1.602", "3.13 | 4.92 | – | 2.660"]}, "host_crystal": {"primitive_cell_Å": ["3.0779 0.0000 0.0000", "-1.5390 2.6655 0.0000", "0.0000 0.0000 10.0772"], "supercell_matrix": [[0, 4, 0], [2, -1, -1], [-5, -2, 0]], "nearest_image_Å": 12.3, "means_over_directions_in_r²SCAN": {"optical_permittivity": 6.64, "static_permittivity": 10.0, "mean_longitudinal_optical_phonon_meV": 121}, "masses_of_one_band_and_valley_in_HSE06": {"electron": {"density_of_states": 0.35, "harmonic_mean": 0.34}, "hole": {"density_of_states": 1.6, "harmonic_mean": 0.68}}}, "notes_on_the_results": {"notes_with_values_in_HSE06_unless_they_name_another_method": ["This Cl_C–F_i(0) lies 0.05 eV above the lowest that was found at that charge. The level between the two charges' lowest states is at 2.99 eV from the valence band's edge.", "At the other charge's structure Cl_C–F_i(0) has a lower electronic state than the one whose values are given: by 0.10 eV in HSE06 (net spin 0 μB), 0.21 eV in DD-r²SCAN (net spin 0 μB), 0.17 eV in HISS (net spin 0 μB) and 0.13 eV in r²SCAN (net spin 0 μB).", "In DD-r²SCAN the carrier changes its orbital on the defect between the minima. The curves keep to one orbital, so barriers beyond that change are less sure.", "In HISS the level stops moving along the line before it reaches the valence band. An excited state, which an extended curve may follow, or other motions could still take it there, so this doesn't show that holes are captured slowly.", "In r²SCAN the curves leave out one or more points at or between the minima, from where the energy or slope breaks from their trend, so barriers beyond that are less sure."]}, "run_times": ["HSE06 relaxation and search for lower electronic states in our DFT code, 3 runs (161 atoms): 31 to 41 s each on one H100.", "HSE06 in our DFT code: both charges' relaxations, the points of both curves, and the searches for lower electronic states (161 atoms): 226 s on one H100.", "HSE06 relaxation of the perfect supercell, and band edges in the primitive cell, in our DFT code (160 atoms): 17 s on one H200.", "HSE06 electron–phonon couplings with the band edges in our DFT code (161 atoms): 137 s on one H100.", "DD-r²SCAN in our DFT code: both charges' relaxations, the points of both curves, and the searches for lower electronic states (161 atoms): 391 s on one H100.", "DD-r²SCAN relaxation of the perfect supercell, and band edges in the primitive cell, in our DFT code (160 atoms): 17 s on one H200.", "HISS in our DFT code: both charges' relaxations, the points of both curves, and the searches for lower electronic states (161 atoms): 263 s on one H100.", "HISS relaxation of the perfect supercell, and band edges in the primitive cell, in our DFT code (160 atoms): 24 s on one H200.", "r²SCAN in our DFT code: both charges' relaxations, the points of both curves, and the searches for lower electronic states (161 atoms): 1,832 s on 32 vCPUs (AMD EPYC 9755).", "r²SCAN relaxation of the perfect supercell, and band edges in the primitive cell, in our DFT code (160 atoms): 28 s on 32 vCPUs (AMD EPYC)."]}